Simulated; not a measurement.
{"material": "amorphous SiO₂/largely crystalline HfO₂ with an oxide layer of 75% Y and 25% Ga", "family": "dipole layers between amorphous silica and largely crystalline hafnia", "design": {"dopant": "Ga", "codopant": "Y", "share": 75}, "added_cations_1e14_per_cm2": {"Ga": 1.81, "Y": 5.44}, "method": "Learned potentials made this structure. NEP89 quenched the two films, and PET-MAD relaxed them, and then, with every mass set to 25 u, melted the middle of the stack at 5000 K, held it at 3200 K for 4.5 ps, cooled it to 1400 K in 9 ps and then to 100 K, and relaxed it. r²SCAN at 500 eV (PAW, Γ point, dipole correction) then relaxed it for up to 12 steps, towards 0.12 eV/Å. Atoms tagged 0 stayed where the potentials put them, and those tagged 2 moved as one body. The undoped stacks' and crystalline oxides' values were calculated beforehand in the DFT code, with the same PAW files. A threshold shift is the vacuum step of a blank, which is the same stack with a layer of HfO₂, less this stack's.", "check_against_measurements": "This method missed its check: for six elements, differences between mean shifts were 0.32 V off, where 0.25 was allowed and predicting no change gives 0.44. That supports a large change's direction, and not its size. The other quantities are unchecked. No measured shift was compared for Ga. Measured with Y alone, in other stacks: −0.14 V for 0.1 nm of its oxide, and −0.22 V for 0.7 nm (Zheng et al., IEEE Transactions on Electron Devices, 2022).", "limits": "There is no silicon channel, gate metal or fixed charge, and the layer was put at the interface by hand. The potentials have no explicit long-range electrostatics. PET-MAD's energies favour large dipoles more than r²SCAN's do, so it probably exaggerates differences between layers. The slab's free faces can set its gap. The melt's height is fixed by an assumed volume for each oxide, which the added thickness mostly repeats.", "note": "This is one small glass. Its step scatters from glass to glass by 0.6 to 1.2 V, depending on the layer, so only the mean of many is a prediction. A state's shares are as the DFT code divides it among the atoms, and another division would give other shares.", "zero_of_the_shifts": "The blank only adds HfO₂ to HfO₂, which should shift nothing, yet its vacuum step lies 0.26 ± 0.05 V from that of the stack with no layer, for an unknown cause. So the zero of these shifts is unsure by about that much, and those from the blank were mostly more negative than the measured ones. This layer's mean shift is negative from the blank and positive from the stack with no layer, so the calculation doesn't show which way it moves a threshold.", "threshold_shift_of_all_cells_V": {"mean": -0.229, "standard_error": 0.067, "cells": 128, "mean_from_the_stack_with_no_layer": 0.036}, "r2SCAN": {"vacuum_step_hafnia_less_silica_eV": -0.96, "slab_gap_eV": 4.357, "highest_filled_state_shares": {"O": 0.95, "Si": 0.02, "Hf": 0.0, "Y": 0.01, "Ga": 0.01}, "lowest_empty_state_shares": {"O": 0.4, "Si": 0.0, "Hf": 0.6, "Y": 0.0, "Ga": 0.0}, "threshold_shift_V": -0.142, "largest_force_left_eV_per_angstrom": 0.103, "dopants": {"Ga": {"effective_coordination_number": 4.23, "oxygen_bond_angstrom": 1.892, "share_of_its_oxygens_on_Si": 0.22, "share_of_its_oxygens_on_Hf": 0.78}, "Y": {"effective_coordination_number": 5.17, "oxygen_bond_angstrom": 2.268, "share_of_its_oxygens_on_Si": 0.56, "share_of_its_oxygens_on_Hf": 0.56}}, "Si_O_Si_bridges": 41, "oxygens_on_one_Si": 14, "O_O_bonds": 0}, "structure_from_the_learned_potentials": {"cell_angstrom": [10.5, 10.5, 29.0], "elements": "O Si O Si O O Si Si O Si O Si O O O O Si O O O O Si Si O O O Si O O O O O Si O O O O Si O O O O Si O O Si Si Si O O O Si O O Si O O O O O O Si Si O O O O O Si Si Si Si O O O O O Hf O Hf O Hf O O O O Hf O O O Hf O O O Hf Hf O O O O O Hf O O O Hf O O O O O Hf Hf Hf Hf Hf Hf O O Hf O O O O Hf Hf O Hf O O Hf O Hf O O O O Hf Hf Hf O O O O O Y Y Y Y O Y O Ga O O O O O O O O Y O Ga", "tags": "11000111100000111010100001100110101010001001010000001100100111111111110012121112111122121221121111122122122212211212212221221212222211112212121111111111111111111111", "positions_angstrom": [[1.751, 9.855, 10.838], [6.092, 2.306, 12.212], [5.775, 4.204, 5.571], [0.482, 7.724, 6.214], [7.397, 4.171, 7.581], [3.054, 3.675, 9.968], [5.65, 10.188, 10.946], [6.377, 9.495, 13.864], [5.815, 2.18, 13.806], [7.151, 4.893, 6.134], [1.87, 5.605, 8.449], [2.647, 4.184, 8.46], [4.549, 8.046, 6.472], [10.038, 4.964, 7.446], [7.162, 2.585, 9.66], [7.41, 5.258, 10.055], [6.438, 6.505, 9.806], [0.224, 9.252, 5.67], [7.5, 7.74, 9.825], [6.677, 8.81, 7.585], [5.205, 1.153, 11.474], [1.114, 0.074, 6.122], [10.056, 5.0, 5.814], [2.691, 8.866, 8.375], [0.391, 0.531, 7.49], [3.347, 5.312, 11.959], [3.669, 3.81, 11.483], [0.072, 7.45, 7.79], [1.223, 1.496, 5.341], [10.085, 5.958, 9.911], [7.681, 1.959, 11.961], [8.544, 4.627, 5.31], [2.86, 9.0, 10.009], [0.797, 4.043, 5.334], [3.08, 2.784, 12.531], [3.434, 2.932, 5.625], [6.838, 10.229, 9.844], [5.918, 7.465, 7.103], [4.088, 4.281, 7.724], [10.306, 6.548, 5.332], [4.363, 9.577, 10.22], [8.363, 1.619, 7.676], [0.286, 5.98, 8.47], [8.875, 3.878, 16.09], [2.669, 10.062, 6.176], [9.14, 4.705, 14.692], [9.507, 0.617, 8.298], [7.537, 9.067, 8.93], [5.611, 6.534, 8.395], [2.092, 7.518, 6.162], [8.942, 9.605, 8.403], [4.738, 3.371, 6.528], [9.296, 3.704, 10.877], [9.516, 1.261, 9.848], [7.131, 2.637, 8.065], [1.788, 3.089, 7.588], [8.598, 6.066, 12.174], [5.706, 2.26, 7.298], [6.842, 6.506, 6.166], [8.75, 6.294, 15.018], [2.928, 7.524, 10.692], [8.505, 2.326, 10.573], [3.884, 6.811, 11.775], [7.66, 10.374, 14.278], [5.388, 3.721, 11.691], [5.444, 6.619, 11.122], [9.648, 9.591, 16.271], [0.183, 9.187, 13.026], [1.272, 10.221, 12.418], [8.894, 5.293, 10.811], [1.808, 2.898, 5.95], [3.081, 8.616, 6.81], [0.345, 0.138, 18.185], [2.046, 8.913, 23.686], [9.022, 2.579, 19.611], [5.546, 8.911, 23.682], [0.764, 1.266, 12.507], [5.399, 9.307, 18.249], [7.157, 5.359, 17.842], [3.797, 2.514, 23.248], [5.628, 5.279, 20.008], [3.806, 1.448, 19.495], [5.032, 10.061, 14.578], [5.705, 7.802, 19.578], [3.799, 3.983, 21.857], [7.298, 3.982, 21.866], [3.944, 6.584, 19.546], [2.055, 6.47, 23.631], [9.019, 7.827, 19.864], [0.296, 3.986, 21.87], [7.296, 2.509, 23.253], [9.03, 0.073, 19.985], [5.524, 0.073, 20.018], [9.046, 6.469, 23.638], [7.274, 1.355, 19.488], [0.328, 1.544, 19.593], [7.78, 7.817, 17.709], [0.257, 2.574, 17.659], [2.058, 5.652, 19.92], [2.05, 3.662, 23.678], [7.3, 1.257, 21.667], [6.775, 6.794, 16.156], [3.804, 6.512, 21.672], [0.289, 1.26, 21.672], [6.897, 7.96, 14.293], [5.549, 5.101, 22.154], [0.294, 9.232, 21.872], [7.299, 6.51, 21.676], [3.95, 2.805, 17.875], [3.795, 9.232, 21.866], [9.044, 3.661, 23.686], [5.554, 3.952, 18.354], [0.17, 6.556, 19.548], [3.798, 7.763, 23.259], [0.55, 0.723, 16.252], [0.296, 7.765, 23.266], [9.046, 5.102, 22.162], [2.096, 0.067, 19.968], [5.548, 1.218, 23.618], [7.296, 7.762, 23.262], [3.795, 1.257, 21.666], [0.59, 8.175, 18.49], [7.298, 9.229, 21.868], [5.548, 6.468, 23.632], [9.164, 9.248, 18.326], [0.295, 2.514, 23.256], [7.237, 10.37, 18.068], [5.547, 10.345, 22.149], [0.298, 6.512, 21.68], [9.044, 8.913, 23.69], [2.045, 10.349, 22.155], [5.544, 3.66, 23.679], [7.389, 6.666, 19.5], [5.891, 5.44, 15.147], [5.592, 2.586, 19.826], [8.959, 5.259, 19.928], [2.045, 1.222, 23.623], [9.045, 10.349, 22.156], [9.046, 3.946, 18.087], [2.049, 5.102, 22.156], [3.924, 0.128, 17.974], [9.042, 1.219, 23.629], [2.038, 2.655, 19.7], [2.009, 9.711, 16.323], [2.621, 10.059, 13.374], [3.493, 8.615, 14.98], [3.641, 1.388, 14.006], [7.687, 2.101, 15.098], [6.642, 5.691, 13.139], [6.164, 9.371, 12.244], [9.194, 8.629, 14.398], [0.146, 5.255, 17.998], [0.561, 2.486, 13.868], [7.171, 2.69, 17.755], [5.248, 8.094, 16.552], [0.091, 4.263, 14.093], [4.064, 7.423, 13.235], [3.996, 5.363, 17.979], [3.396, 8.228, 18.646], [7.927, 3.991, 13.83], [9.768, 1.534, 14.917], [2.087, 4.047, 18.036], [1.872, 1.957, 15.185], [2.047, 9.438, 18.285]]}, "structure_after_r2SCAN": {"cell_angstrom": [10.5, 10.5, 29.0], "elements": "O Si O Si O O Si Si O Si O Si O O O O Si O O O O Si Si O O O Si O O O O O Si O O O O Si O O O O Si O O Si Si Si O O O Si O O Si O O O O O O Si Si O O O O O Si Si Si Si O O O O O Hf O Hf O Hf O O O O Hf O O O Hf O O O Hf Hf O O O O O Hf O O O Hf O O O O O Hf Hf Hf Hf Hf Hf O O Hf O O O O Hf Hf O Hf O O Hf O Hf O O O O Hf Hf Hf O O O O O Y Y Y Y O Y O Ga O O O O O O O O Y O Ga", "tags": "11000111100000111010100001100110101010001001010000001100100111111111110012121112111122121221121111122122122212211212212221221212222211112212121111111111111111111111", "positions_angstrom": [[1.866, 9.788, 10.79], [6.056, 2.136, 12.108], [5.775, 4.204, 5.571], [0.482, 7.724, 6.214], [7.397, 4.171, 7.581], [3.021, 3.599, 9.96], [5.639, 10.07, 10.862], [6.401, 9.189, 13.697], [5.83, 1.974, 13.695], [7.151, 4.893, 6.134], [1.87, 5.605, 8.449], [2.647, 4.184, 8.46], [4.549, 8.046, 6.472], [10.038, 4.964, 7.446], [7.178, 2.611, 9.655], [7.408, 5.272, 10.188], [6.428, 6.498, 9.798], [0.224, 9.252, 5.67], [7.492, 7.728, 9.816], [6.677, 8.81, 7.585], [5.153, 1.024, 11.35], [1.114, 0.074, 6.122], [10.056, 5.0, 5.814], [2.691, 8.866, 8.375], [0.391, 0.531, 7.49], [3.342, 5.173, 11.95], [3.628, 3.656, 11.493], [0.072, 7.45, 7.79], [1.223, 1.496, 5.341], [10.105, 5.942, 9.91], [7.653, 1.774, 11.872], [8.544, 4.627, 5.31], [2.899, 8.878, 9.973], [0.797, 4.043, 5.334], [3.132, 2.64, 12.604], [3.434, 2.932, 5.625], [6.851, 10.242, 9.803], [5.918, 7.465, 7.103], [4.088, 4.281, 7.724], [10.306, 6.548, 5.332], [4.439, 9.348, 10.112], [8.363, 1.619, 7.676], [0.286, 5.98, 8.47], [8.887, 3.47, 15.691], [2.669, 10.062, 6.176], [9.144, 4.416, 14.387], [9.507, 0.617, 8.298], [7.537, 9.067, 8.93], [5.611, 6.534, 8.395], [2.092, 7.518, 6.162], [8.942, 9.605, 8.403], [4.738, 3.371, 6.528], [9.284, 3.68, 10.888], [9.538, 1.257, 9.832], [7.131, 2.637, 8.065], [1.788, 3.089, 7.588], [8.738, 6.126, 12.181], [5.706, 2.26, 7.298], [6.842, 6.506, 6.166], [8.745, 5.956, 14.862], [2.862, 7.362, 10.566], [8.512, 2.289, 10.566], [3.805, 6.683, 11.678], [7.747, 10.003, 14.001], [5.366, 3.57, 11.614], [5.367, 6.517, 11.042], [9.627, 9.022, 15.826], [0.309, 9.057, 12.88], [1.37, 10.154, 12.337], [8.956, 5.284, 10.837], [1.808, 2.898, 5.95], [3.081, 8.616, 6.81], [0.244, -0.458, 17.778], [2.077, 8.243, 23.184], [9.038, 1.962, 19.222], [5.577, 8.241, 23.18], [0.814, 1.176, 12.291], [5.612, 8.652, 17.849], [7.128, 4.826, 17.363], [3.828, 1.844, 22.746], [5.634, 4.602, 19.497], [3.881, 0.765, 18.898], [5.141, 9.822, 14.492], [5.649, 7.138, 19.201], [3.83, 3.313, 21.355], [7.329, 3.312, 21.364], [3.901, 5.899, 19.035], [2.086, 5.8, 23.128], [9.042, 7.142, 19.338], [0.327, 3.316, 21.367], [7.326, 1.839, 22.75], [9.017, -0.583, 19.539], [5.594, -0.565, 19.544], [9.076, 5.799, 23.135], [7.321, 0.774, 19.022], [0.352, 0.955, 19.132], [7.526, 7.39, 17.408], [0.106, 1.928, 17.211], [2.07, 5.042, 19.503], [2.081, 2.992, 23.176], [7.331, 0.587, 21.164], [6.776, 6.295, 15.778], [3.835, 5.842, 21.17], [0.32, 0.59, 21.169], [6.857, 7.61, 14.006], [5.58, 4.431, 21.652], [0.325, 8.562, 21.37], [7.33, 5.84, 21.173], [4.102, 2.08, 17.105], [3.826, 8.561, 21.363], [9.075, 2.991, 23.184], [5.562, 3.344, 17.794], [0.233, 5.883, 19.035], [3.828, 7.093, 22.756], [0.436, 0.174, 15.868], [0.327, 7.095, 22.763], [9.077, 4.432, 21.66], [2.142, -0.585, 19.446], [5.578, 0.548, 23.116], [7.327, 7.092, 22.76], [3.826, 0.587, 21.164], [0.57, 7.546, 17.987], [7.329, 8.559, 21.366], [5.579, 5.797, 23.129], [9.161, 8.634, 17.899], [0.326, 1.844, 22.754], [7.318, 9.866, 17.582], [5.578, 9.675, 21.647], [0.329, 5.842, 21.178], [9.075, 8.243, 23.188], [2.076, 9.679, 21.653], [5.575, 2.99, 23.176], [7.354, 6.038, 19.067], [5.816, 5.027, 14.721], [5.577, 1.949, 19.245], [8.995, 4.618, 19.421], [2.075, 0.552, 23.12], [9.076, 9.679, 21.654], [9.091, 3.346, 17.68], [2.08, 4.432, 21.654], [4.122, -0.562, 17.435], [9.073, 0.549, 23.127], [2.126, 1.958, 18.941], [1.967, 9.331, 16.049], [2.658, 10.084, 13.369], [3.566, 8.384, 14.914], [3.752, 1.257, 14.187], [7.755, 1.701, 14.788], [6.601, 5.393, 12.803], [6.132, 9.179, 12.093], [9.196, 8.139, 13.867], [0.25, 4.578, 17.507], [0.637, 2.3, 13.701], [7.271, 2.137, 17.253], [5.21, 7.521, 16.169], [0.138, 4.067, 13.838], [3.946, 7.382, 13.081], [3.951, 4.644, 17.471], [3.321, 7.526, 18.147], [7.968, 3.789, 13.445], [9.823, 1.186, 14.539], [2.111, 3.215, 17.132], [1.846, 1.869, 15.176], [2.009, 8.775, 17.894]]}, "run_times": ["melt and quench of 2 cells with the learned potential PET-MAD, 64 runs (164 atoms): 2,831 to 5,038 s each on 4 vCPUs (AMD EPYC, Intel Xeon).", "r²SCAN relaxation, 128 runs (164 atoms): 103 to 878 s each on 16 vCPUs (AMD EPYC, Intel Xeon).", "HSE06 single point, 4 runs (164 atoms): 434 to 702 s each on 16 vCPUs (AMD EPYC, Intel Xeon)."]}